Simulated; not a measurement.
{"formula": "Ba2B10O17", "space_group": "P-1", "property": "pair of antisites", "of": {"defect": "B and Ba on each other's sites", "charge": 0}, "method": {"name": "r²SCAN supercell, relaxed in a fixed cell", "program": "dft", "known_error": "It wasn't checked against measurement; in our tests larger cells changed it by up to 0.52 eV, and may change it by more where the two atoms aren't neighbours or leave their sites."}, "notes": ["Only the neutral defect was calculated, though in a crystal with a gap a charged one may cost less.", "An element's sites are numbered in the order in which the structure lists them.", "The remaining notes are on the crystal's structure and ground state.", "The gap in r²SCAN is typically 20 to 30% too narrow, by our tests."], "structure": {"cell": {"a": 6.732, "b": 9.926, "c": 10.116, "alpha": 76.09, "beta": 82.74, "gamma": 72.88}, "sites": [["Ba", "2i", 0.2279, 0.4775, 0.2097], ["Ba", "2i", 0.2477, 0.0219, 0.278], ["B", "2i", 0.0142, 0.7686, 0.4742], ["B", "2i", 0.1356, 0.2497, 0.9798], ["B", "2i", 0.2164, 0.7069, 0.8839], ["B", "2i", 0.2365, 0.5045, 0.5308], ["B", "2i", 0.247, 0.1071, 0.6979], ["B", "2i", 0.2698, 0.9905, 0.9532], ["B", "2i", 0.2727, 0.7991, 0.6299], ["B", "2i", 0.3008, 0.3894, 0.7828], ["B", "2i", 0.3577, 0.2436, 0.4765], ["B", "2i", 0.5038, 0.729, 0.0108], ["O", "2i", 0.0509, 0.1337, 0.6602], ["O", "2i", 0.0706, 0.6654, 0.9774], ["O", "2i", 0.1343, 0.0976, 0.0087], ["O", "2i", 0.121, 0.6242, 0.4482], ["O", "2i", 0.1603, 0.3117, 0.8327], ["O", "2i", 0.1564, 0.7767, 0.7538], ["O", "2i", 0.1668, 0.2311, 0.4301], ["O", "2i", 0.1674, 0.8293, 0.5153], ["O", "2i", 0.2491, 0.498, 0.6675], ["O", "2i", 0.2949, 0.2629, 0.0552], ["O", "2i", 0.3216, 0.0087, 0.8155], ["O", "2i", 0.3642, 0.8659, 0.0396], ["O", "2i", 0.3462, 0.3953, 0.4693], ["O", "2i", 0.3976, 0.1577, 0.6145], ["O", "2i", 0.4157, 0.6702, 0.9194], ["O", "2i", 0.4742, 0.8022, 0.6258], ["O", "2i", 0.469, 0.374, 0.8519]], "relaxed_in": "r²SCAN", "starting_structure": "a measured one from the Crystallography Open Database"}, "values": {"energy_to_exchange_two_nearby_atoms_eV": null}, "ground_state": {"method": "r²SCAN", "program": "dft", "energy_above_hull_meV_per_atom": 0, "magnetic_order": "none"}, "notes_on_the_results": {"notes": ["Its energy isn't settled. Of the 38 atoms over 5.0 Å away, it moves 1 by more than the 0.5 Å that is allowed. The largest such move is O's 0.55 Å, so the supercell may be too small for it, or the crystal unstable. In a supercell of 116 atoms that repeats every 10.2 Å, the calculation gave 5.38 eV for the exchange of B4–Ba1 (3.33 Å). A lone swap's energy in this crystal may be very different, so nothing here counts as a value. A learned potential (PET-OMat) gave DFT its first guess. B9–Ba1 (3.14 Å), B2–Ba1 (3.43 Å) and B2–Ba2 (3.33 Å) don't count, since on relaxing one of the two atoms goes back to its own site."]}, "run_times": {"this_property": ["The learned potential PET-OMat, relaxations of a supercell with an antisite pair, 2 runs (116 atoms): 9.8 min (37 defect positions) and 10 min (12 defect positions) on 16 vCPUs (AMD EPYC).", "r²SCAN relaxation in a fixed cell, 20 runs (116 atoms, 8 k-points): from 47 s (7 steps) to 3.4 min (25 steps) on 16 vCPUs (AMD EPYC), summing to 42 min.", "r²SCAN single point, 41 runs: from 14 s (58 atoms, 24 k-points) to 65 s (116 atoms, 8 k-points, spin-polarised) on 16 vCPUs (AMD EPYC), summing to 32 min.", "Together these used 25 vCPU-hours.", "Its runs, timed or not, include those on the perfect crystal."]}}